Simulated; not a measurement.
{"formula": "CuAg8", "space_group": "I4/mmm", "property": "plasma frequency and Fermi velocity", "method": {"name": "r²SCAN", "program": "The DFT code and BoltzTraP2 26.3.1", "known_error": "In our tests on 28 metals, its plasma frequencies missed the measured ones by 13% in the median and were mostly too high, most of all in the magnets Fe and FeSn, at 1.7 and 2.6 times the measured."}, "notes": ["BoltzTraP2 interpolated the bands from 16077 irreducible k-points. The sums over the Fermi surface are at 300 K, without spin–orbit coupling. The plasma frequency is Drude's, unscreened. All electrons are taken to have one mean free path λ, which isn't calculated. Correlations that make electrons heavier are left out."], "structure": {"cell": {"a": 2.901, "c": 35.627}, "sites": [["Cu", "2a", 0, 0, 0], ["Ag", "4e", 0, 0, 0.1059], ["Ag", "4e", 0, 0, 0.2212], ["Ag", "4e", 0, 0, 0.3365], ["Ag", "4e", 0, 0, 0.4519]], "relaxed_in": "r²SCAN", "starting_structure": "a calculated one from the Open Quantum Materials Database"}, "values": {"plasma_frequency_eV": 8.72, "rms_fermi_velocity_1e5_m_per_s": 13.6, "resistivity_times_mean_free_path_1e-16_ohm_m2": 9.02, "lowest_plasma_frequency_eV": 8.65, "highest_plasma_frequency_eV": 8.75, "resistivity_times_mean_free_path_along_best_axis_1e-16_ohm_m2": 8.79, "resistivity_times_mean_free_path_along_worst_axis_1e-16_ohm_m2": 9.51}, "ground_state": {"method": "r²SCAN", "program": "dft", "energy_above_hull_meV_per_atom": 30, "magnetic_order": "none"}, "notes_on_the_results": {"notes": ["The plasma frequency is 8.75 eV in the ab plane and 8.65 along c, with a root mean square of 8.72. On their own k-mesh, these sums have 0.26 states per eV and atom at the Fermi level.", "The resistivity times λ is 8.79 × 10⁻¹⁶ Ω m² in the ab plane and 9.51 along c, with a harmonic mean of 9.02."]}, "run_times": {"this_property": ["r²SCAN single point with band energies (9 atoms, 400 k-points, bands at 63 k-points): 18 s on 4 vCPUs (AMD EPYC).", "r²SCAN single point with band energies, 43 runs (9 atoms, 400 k-points): from 10 s (bands at 320 k-points) to 26 s (bands at 765 k-points) on 16 vCPUs, summing to 14 min.", "BoltzTraP2, band interpolation and Boltzmann transport, 5 runs (9 atoms, 9 bands): from 14 s (154 irreducible k-points) to 44 s (2,346 irreducible k-points) on 4 vCPUs, summing to 1.9 min.", "BoltzTraP2, band interpolation and Boltzmann transport, 2 runs (9 atoms, 9 bands): 4.2 min (5,842 irreducible k-points) and 22 min (16,077 irreducible k-points) on 32 vCPUs.", "Together these used 18 vCPU-hours."]}}